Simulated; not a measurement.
{"formula": "Na4Cd3PaO8", "space_group": "R-3m", "property": "magnetic ground state among collinear orders", "method": {"name": "r²SCAN", "program": "dft", "known_error": "On oxides and halides that come out as metals without a U in our tests, it told rightly whether a magnet has a net moment or is an antiferromagnet in 25 of 44, and gave moments to 32 of 38 that have no magnetic order. Its competing phases and elements may have used any of our builds. Put on one zero, their energies agreed within 0.13 meV per atom in nine of ten, but about one magnetic run in fifty ended in another state."}, "notes": ["The moments are spins alone, and a site's is that within a sphere whose radius is about 0.4 of its atom's shortest bond.", "A label such as O1 counts that element's sites, in the structure's order.", "The values with spin–orbit coupling rest on a further run, with no atom moved and the spins started along c. All the others leave it out.", "Few compounds of Pa have been made, so a missing competing phase is likelier than usual.", "Without a U, r²SCAN can turn an insulating oxide or halide with moments into a metal.", "r²SCAN can give a metal moments that are too large, or that the real one lacks, and can choose the wrong order."], "caution": "Some of these results are doubtful; see the notes after them.", "structure": {"cell": {"a": 6.667, "c": 16.617}, "sites": [["Na", "3a", 0, 0, 0], ["Na", "9e", 0.5, 0, 0], ["Cd", "9d", 0.5, 0, 0.5], ["Pa", "3b", 0, 0, 0.5], ["O", "6c", 0, 0, 0.2361], ["O", "18h", 0.1556, 0.8444, 0.5765]], "relaxed_in": "r²SCAN", "starting_structure": "a calculated one from the Alexandria database"}, "values": {"magnetic_order": "ferromagnetic", "kind_of_order_is_decided_in_this_method": false, "net_moment_μB_per_formula_unit": 1.0, "magnetisation_T": 0.055, "site_moments_μB": {"Cd": 0.04, "O1": 0.28, "O2": 0.06}, "spin_polarisation_at_fermi_level_percent": -100, "whole_band_gap_of_the_insulating_spin_eV": 3.09, "with_spin_orbit": {"sizes_of_spin_moments_μB": {"O": {"from": 0.06, "to": 0.26}}, "net_spin_moment_μB_per_formula_unit": 0.97}, "without_it_on_the_same_k_points": {"sizes_of_spin_moments_μB": {"O": {"from": 0.06, "to": 0.28}}, "net_spin_moment_μB_per_formula_unit": 1.0}, "list_of_orders": [{"order": "parallel spins", "energy_meV_per_magnetic_atom": 0}, {"order": "spins opposed in none of the O1–O1 pairs at 4.49 Å and all at 5.03 Å", "energy_meV_per_magnetic_atom": 1.3}, {"order": "spins opposed in 1/3 of the O1–O1 pairs at 4.49 Å and 1/3 at 5.03 Å (0.2 μB on O)", "energy_meV_per_magnetic_atom": 24}, {"order": "spins opposed in 1/3 of the O1–O1 pairs at 4.49 Å and 2/3 at 5.03 Å (0.2 μB on O)", "energy_meV_per_magnetic_atom": 25}]}, "ground_state": {"method": "r²SCAN", "program": "dft", "energy_above_hull_meV_per_atom": 40}, "notes_on_the_results": {"notes": ["By their coarse meshes of k-points, the list's energies can be several meV off.", "The polarisation is averaged over about 0.1 eV, and is negative since it favours the minority spin.", "The magnetic order is undecided, since the lowest states are too close to rank with confidence. One of them has opposed spins and no net moment, and the values are for another.", "This is the lowest state found from nine collinear starts. The list's distances and energies, per magnetic atom, are from rougher runs with fewer k-points, on the structure relaxed from parallel spins. With the full k-points, and relaxed only where that promised a gain, the best other state lies 1.2 meV per magnetic atom higher. The list leaves out the state without moments, which lies at +33. The atoms that count as magnetic here are 1/4 of the O.", "The ground state's Fermi level lies about 0.2 eV below a gap of about 2.7 eV, with 1 hole between them for every 16 atoms. It is a half-metal, with its gap in the majority spin.", "Spin–orbit coupling takes the ground state's density of states at the Fermi level from 0.23 to 0.30 per eV per atom."]}}